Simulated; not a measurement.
{"formula": "CaRhAl", "space_group": "Pnma", "property": "optical response and colour of a metal", "method": {"name": "r²SCAN", "program": "dft", "known_error": "In our tests on 21 metals, its reflectance near 633 nm missed the measured one by 4 percentage points in the median, but by 19 to 28 in copper, TiN and AuAl₂, and in an earlier test by 38 in VN."}, "notes": ["The spectrum is that of independent particles, without local fields or spin–orbit coupling. The free electrons' damping isn't calculated, but taken as 0.1 eV. The transitions between bands are smeared by 0.1 eV, and their lifetimes, which would smooth peaks and dips, are left out.", "A reflectance is a flat surface's at normal incidence, and the colour is that of its mirror reflection in daylight. They and ε are means over polarisations. The film is free-standing and has that mean ε, and the sunlight is AM1.5G. The sphere is far smaller than the wavelength, and a value for a range is a mean over photon energy. The dip is the lowest clear local minimum from 390 to 750 nm, and its place is only rough.", "The lowest plasmon is taken as the first energy at which ε₁ rises through zero with an ε₂ under 2, or under 5 if that zero is sharp. The strongest peak of energy loss can lie far higher. Over 8 eV ε₁ often grazes zero, so the plasmon can be many eV wide, and another zero could have counted. Its energy hasn't been tested against measurement."], "structure": {"cell": {"a": 7.126, "b": 4.179, "c": 7.793}, "sites": [["Ca", "4c", 0.0213, 0.25, 0.1757], ["Rh", "4c", 0.2923, 0.25, 0.8813], ["Al", "4c", 0.1427, 0.25, 0.5633]], "relaxed_in": "r²SCAN", "starting_structure": "a calculated one from the Alexandria database"}, "values": {"unscreened_plasma_energy_of_free_electrons_eV": 4.37, "least_unscreened_plasma_energy_over_polarisations_eV": 4.07, "polarisation_of_plasmon_and_onset": "along b", "lowest_plasmon_eV": 13.46, "interband_onset_eV": null, "reflectance_percent": {"450 nm": 59, "550 nm": 61, "633 nm": 60, "650 nm": 58}, "permittivity_at_633_nm": {"ε1": -4.9, "ε2": 22}, "dip_in_reflectance": {"wavelength_nm": 700, "reflectance_percent": 56}, "interband_ε2": {"0.5 eV": 54, "0.75 eV": 48, "1 eV": 35, "1.25 eV": 29, "1.5 eV": 20, "2 eV": 22, "3 eV": 9.1, "5 eV": 4.1}, "plasmonic_quality_−ε1/ε2_at_633_nm": 0.22, "colour_CIELAB": {"L*": 82, "a*": -1, "b*": 1, "C*": 2}, "sunlight_absorbed_by_an_opaque_piece_percent": 37, "daylight_through_a_10_nm_film_percent": 24, "width_of_hyperbolic_range_eV": 0.0, "absorption_of_a_small_sphere_in_water_um2_per_um3": {"400 to 700 nm": 19, "700 to 1350 nm": 5.6}, "mean_interband_ε2_from_800_to_2500_nm": 36}, "ground_state": {"method": "r²SCAN", "program": "dft", "energy_above_hull_meV_per_atom": 75, "magnetic_order": "none"}, "notes_on_the_results": {"notes": ["The free electrons' plasma energy is 4.37 eV (4.1 along a, 4.8 along b and 4.2 along c). The plasmon is given for light polarised along b, where the crystal conducts best. That polarisation's ε₁ first rises through zero at 1.72 eV, but with an ε₂ of 21 that is too damped to count as a plasmon. The lowest zero that is sharp, or has little loss, is the plasmon at 13.46 eV.", "For light polarised along b, the ε₂ of the transitions between bands is already over 1 at 0.3 eV, the lowest energy that is looked at, so no onset is given. A clear window, in which it stays under 1 just above the plasmon, is looked for only where the plasmon lies under 5 eV.", "At 633 nm, depending on the polarisation, it reflects 59% along a, 63% along b and 56% along c, a contrast of 7 points.", "The absorption of a small sphere of it in water has no strong, clear peak between 0.5 and 5 eV, but rises to 92 μm² per μm³ by 5 eV. The sphere's plasmon needs ε₁ near −3.5 and a small ε₂.", "From 6.47 eV to 7.72 eV, ε₁ is negative for one polarisation and positive for another, and that is the widest of several such stretches. But to count as hyperbolic it has to be larger in size than ε₂ in both, and no such range is 0.05 eV wide. Within that stretch it comes nearest at 6.68 eV, where ε is −0.29 + 3.0i along a, 0.64 + 2.4i along b and −0.48 + 2.9i along c."]}, "run_times": {"this_property": ["r²SCAN single point with independent-particle optics (12 atoms, 270 k-points, 135-point k-mesh for the optics, 172 bands, k·p interpolation between the k-points): 2.1 min on 4 vCPUs (AMD EPYC)."]}}